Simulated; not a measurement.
{"formula": "CuN3", "space_group": "I4_1/amd", "property": "band gap's change with temperature", "method": {"name": "the non-adiabatic theory of Allen, Heine and Cardona, with r²SCAN's electrons and harmonic phonons from displaced atoms in a supercell", "program": "VASP 6.6.1, with our DFT code for the Born charges and the electronic permittivity; phonopy 4.13.0 to test the phonons; and our own scripts for the force constants", "known_error": "In our tests on tetrahedral group IV, III–V and II–VI semiconductors, 12 slopes near 300 K were typically 12% off measurement, mostly too gentle, and 15 zero-point shifts 40% off (most against the values in Miglio et al., arXiv:2011.12765), mostly too large in size, but other crystals may err far more: in LiH the method missed nearly all of the gap's measured fall from 0 to 300 K."}, "notes": ["The vibrations are calculated without rVV10, in the cell that was relaxed with it.", "The remaining notes are on the crystal's structure and ground state.", "r²SCAN makes azides too stable beside N₂. So an azide can seem stable though the real one would release energy by giving off N₂."], "caution": "The crystal's structure or ground state is in some doubt; see the notes after the results.", "structure": {"origin_choice": 2, "cell": {"a": 7.915, "c": 5.811}, "sites": [["Cu", "8c", 0, 0, 0], ["N", "8d", 0, 0, 0.5], ["N", "16h", 0, 0.0653, 0.6824]], "relaxed_in": "r²SCAN+rVV10", "starting_structure": "a calculated one from the Materials Project"}, "values": {"slope_at_300_K_meV_per_K": null, "zero_point_shift_meV": null, "shift_at_300_K_meV": null}, "ground_state": {"method": "r²SCAN+rVV10", "program": "our DFT code", "energy_above_hull_meV_per_atom": 598, "band_gap_eV": 1.08, "magnetic_order": "none"}, "notes_on_the_results": {"notes": ["No shift is given. In r²SCAN it has an imaginary phonon, of 11i meV, away from Γ, so there are no harmonic vibrations to average over. That phonon's wave vector is (1, 0, 0), in the reciprocal axes of the cell that is given. Anharmonicity, which is left out, may still hold a warm crystal in this structure.", "The remaining notes are on the crystal's structure and ground state.", "The crystal's relaxation began in space group I4_1/a with 16 atoms in the primitive cell, and ended within 0.03 Å of the higher symmetry of space group I4_1/amd.", "The crystal's strongest bonds, judged by their lengths, formed chains before its relaxation, and now form a three-dimensional network.", "At its size, the gap in r²SCAN+rVV10 is typically 20 to 40% too narrow, by our tests, and can be under half the real one."]}, "run_times": {"this_property": ["Our DFT code, r²SCAN single point (16 atoms, 160 k-points): 10 s on 4 vCPUs (AMD EPYC).", "Our DFT code, r²SCAN DFPT permittivity and Born charges with their ground state (16 atoms, 160 k-points, further k-points of its own for the field's response): 93 s on 16 vCPUs (Intel Xeon).", "The learned potential PET-OMAD, relaxation, and quasi-harmonic phonons in supercells (16-atom unit cell): 90 s on 4 vCPUs (Intel Xeon).", "The learned potential PET-MAD, relaxation, and quasi-harmonic phonons in supercells (16-atom unit cell): 2.5 min on 4 vCPUs (Intel Xeon)."]}}